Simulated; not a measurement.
{"solid": "WSi2", "about": "A candidate conductor for atomic layer deposition. It was relaxed from a database's structure, with no shaking. No other forms were searched, so this needn't be the lowest or the usual one.", "method": "Plane-wave PAW DFT, with no Hubbard U or spin–orbit coupling. rev-vdW-DF2 made the structures, and the other functionals are single points on those. Each energy had a search for lower electronic states, and is extrapolated to no smearing. optB88-vdW is close kin to rev-vdW-DF2, so their agreement shows little, and RPBE has no dispersion, which leaves layered and molecular crystals strained or unbound. Every functional's thermal terms come from rev-vdW-DF2's harmonic phonons (by phonopy), at a fixed volume, with no electronic, magnetic or configurational entropy. Melting, sublimation and other changes of phase are ignored.", "lab_check": "Against 26 measured enthalpies of formation of silicides and aluminides, the mean absolute error was 0.032 eV an atom (5.9% of the mean size) in rev-vdW-DF2, 0.046 (8.6%) in r²SCAN+rVV10, 0.049 (9.1%) in optB88-vdW and 0.026 (4.8%) in RPBE. In rev-vdW-DF2, 226 differences between them of over 0.1 eV an atom (0.29 on average) were 15% off, and 100% had the right sign. So rev-vdW-DF2 met our pass mark (0.07 eV an atom and 15%, with differences under 50% off and 85% right in sign). Other solids weren't checked.", "formation_in_eV_an_atom": {"from": "solid W and solid Si", "static_energy": {"rev-vdW-DF2": -0.294, "r²SCAN+rVV10": -0.331, "optB88-vdW": -0.18, "RPBE": -0.307}, "agreement_on_that": "The methods agree on the sign, and range over 0.15 eV an atom, or 54% of their mean.", "enthalpy_at_298_K": {"rev-vdW-DF2": -0.296, "r²SCAN+rVV10": -0.332, "optB88-vdW": -0.181, "RPBE": -0.308}, "free_energy_at_200_°C": {"rev-vdW-DF2": -0.287, "r²SCAN+rVV10": -0.323, "optB88-vdW": -0.172, "RPBE": -0.299}, "free_energy_at_300_°C": {"rev-vdW-DF2": -0.285, "r²SCAN+rVV10": -0.321, "optB88-vdW": -0.171, "RPBE": -0.298}, "free_energy_at_400_°C": {"rev-vdW-DF2": -0.283, "r²SCAN+rVV10": -0.32, "optB88-vdW": -0.169, "RPBE": -0.296}}, "in_rev-vdW-DF2": {"space_group": "I4/mmm (139)", "volume_in_Å³_an_atom": 13.63, "shortest_distances_in_Å": {"Si–Si": 2.595, "Si–W": 2.624, "W–W": 3.226}, "structure": {"cell": {"a_Å": 3.226, "b_Å": 3.226, "c_Å": 4.543, "alpha": 110.798, "beta": 110.798, "gamma": 90.0}, "fractional_positions": "Si 0.6651 0.6651 0.3302; Si 0.3349 0.3349 0.6698; W 0.0000 0.0000 0.0000"}, "phonons": {"atoms_in_the_supercell": 81, "highest_in_cm⁻¹_with_no_LO–TO_splitting": 447, "zero_point_energy_in_eV_an_atom": 0.05, "entropy_at_298_K_in_J/K_a_mole_of_formula_units": 67.0}}, "relaxed_in_each_other_functional": {"r²SCAN+rVV10": {"volume_changes_by_percent": -2.1}, "optB88-vdW": {"volume_changes_by_percent": 1.3}, "RPBE": {"volume_changes_by_percent": 1.6}}, "run_times": ["rev-vdW-DF2 relaxation of a crystal (3 atoms): 5 s on 16 vCPUs (AMD EPYC).", "rev-vdW-DF2 single point, with a search for lower electronic states (3 atoms): 9 s on 16 vCPUs (AMD EPYC).", "r²SCAN+rVV10 single point, with a search for lower electronic states (3 atoms): 9 s on 16 vCPUs (AMD EPYC).", "optB88-vdW single point, with a search for lower electronic states (3 atoms): 7 s on 16 vCPUs (AMD EPYC).", "RPBE single point, with a search for lower electronic states (3 atoms): 8 s on 16 vCPUs (AMD EPYC).", "rev-vdW-DF2 forces for phonopy's finite displacements, in the DFT code (81 atoms): 307 s on 16 vCPUs (AMD EPYC).", "r²SCAN+rVV10 relaxation of a crystal (3 atoms): 6 s on 16 vCPUs (AMD EPYC).", "optB88-vdW relaxation of a crystal (3 atoms): 6 s on 16 vCPUs (AMD EPYC).", "RPBE relaxation of a crystal (3 atoms): 5 s on 16 vCPUs (AMD EPYC)."]}